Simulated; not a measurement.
{"formula": "MgV6O15", "space_group": "P1", "property": "plasma frequency and Fermi velocity", "method": {"name": "r²SCAN+U (U = 1 eV on V)", "program": "The DFT code and BoltzTraP2 26.3.1", "known_error": "In our tests on 28 metals, its plasma frequencies missed the measured ones by 13% in the median and were mostly too high, most of all in the magnets Fe and FeSn, at 1.7 and 2.6 times the measured."}, "notes": ["BoltzTraP2 interpolated the bands from 1250 irreducible k-points. The sums over the Fermi surface are at 300 K, without spin–orbit coupling. The plasma frequency is Drude's, unscreened. All electrons are taken to have one mean free path λ, which isn't calculated. Correlations that make electrons heavier are left out.", "These figures depend on the U, and this method can leave a real Mott insulator metallic.", "These are the figures of the magnetic order that is given, and can change much with that order.", "The remaining notes are on the crystal's structure and ground state.", "r²SCAN+U can choose the wrong magnetic order, or give one to a crystal that really has none.", "A U can give moments to a compound with one d electron that really has none, as it does the metal SrVO₃, and VO₂, whose ions really pair."], "caution": "Some of these results are doubtful; see the notes after them.", "values": {"plasma_frequency_eV": 1.11, "rms_fermi_velocity_1e5_m_per_s": 3.5, "resistivity_times_mean_free_path_1e-16_ohm_m2": 138, "lowest_plasma_frequency_eV": 0.02, "highest_plasma_frequency_eV": 1.93, "resistivity_times_mean_free_path_along_best_axis_1e-16_ohm_m2": 46.0, "resistivity_times_mean_free_path_along_worst_axis_1e-16_ohm_m2": null, "spin_polarisation_of_current_percent": -3}, "structure": {"cell": {"a": 3.593, "b": 7.676, "c": 10.409, "alpha": 65.42, "beta": 81.76, "gamma": 79.77}, "sites": [["Mg", "1a", 0.2411, 0.1025, -0.121], ["V", "1a", 0.2104, 0.6415, 0.161], ["V", "1a", 0.4171, 0.1759, 0.1704], ["V", "1a", 0.3452, 0.5675, 0.8591], ["V", "1a", 0.752, 0.3246, 0.3803], ["V", "1a", 0.8153, 0.9088, 0.6953], ["V", "1a", 0.9466, 0.8767, 0.4002], ["O", "1a", 0.0899, 0.753, 0.2732], ["O", "1a", 0.2139, 0.8169, 1.0018], ["O", "1a", 0.2733, 0.3375, 0.3203], ["O", "1a", 0.3419, 0.4456, 0.043], ["O", "1a", 0.3373, 0.8289, 0.7036], ["O", "1a", 0.4419, 0.9444, 0.3505], ["O", "1a", 0.5045, 0.0945, 0.0452], ["O", "1a", 0.3861, 0.3941, 0.8059], ["O", "1a", 0.665, 0.4171, 0.4917], ["O", "1a", 0.7288, 0.5601, 0.194], ["O", "1a", 0.7617, 0.0618, 0.7768], ["O", "1a", 0.8215, 0.0668, 0.4948], ["O", "1a", 0.8329, 0.6487, 0.8464], ["O", "1a", 0.8966, 0.1765, 0.2146], ["O", "1a", 0.9492, 0.7038, 0.5519]], "relaxed_in": "r²SCAN+U (U = 1 eV on V)", "starting_structure": "a calculated one from the Materials Project"}, "ground_state": {"method": "r²SCAN+U", "program": "dft", "energy_above_hull_meV_per_atom": 49, "magnetic_order": "ferrimagnetic", "kind_of_order_is_decided_in_this_method": false}, "notes_on_the_results": {"notes": ["The plasma frequency is 1.93 eV along a, 0.04 at 7° from [01−1] and 0.02 at 12° from [1−1−1], with a root mean square of 1.11.", "The resistivity times λ is 46.0 × 10⁻¹⁶ Ω m² along a and over 100000 across that direction, with a harmonic mean of 138. A product of over 999 isn't given as a value, since it is only rough, and the k-mesh's noise can make it far too low.", "The mean plasma frequency is 0.78 eV for the majority spin and 0.80 eV for the minority spin, which add in squares. In these sums the two spins have 0.02 and 0.02 states per eV and atom, with root-mean-square velocities of 3.41 and 3.59 × 10⁵ m/s. With one relaxation time, the current's spin polarisation is 3%, in favour of the minority spin.", "A plasma frequency under 0.2 eV may be mostly the k-mesh's noise.", "Its free electrons move almost only along one direction. Such a metal often opens a gap by a Peierls distortion, which needs a larger cell or less symmetry than the relaxation allows.", "The remaining notes are on the crystal's structure and ground state.", "The crystal's relaxation moved far from the starting structure.", "The magnetic order is undecided, since a last start reached a state below the one that is given, and no other orders were tried there.", "Against the structure on which the magnetic orders were first compared, the lowest one's relaxation strains the crystal by up to 3.5% and shifts atoms by up to 0.48 Å.", "Relaxed from the crystal's structure, a start with parallel spins ends as low or lower, so the magnetic order is in doubt.", "Relaxed from the opposed order's symmetrised structure and larger moments, the crystal reaches a state with parallel spins that lies 5.5 meV per magnetic atom below the state that is given.", "The ground state's Fermi level lies about 1.0 eV above a gap of about 0.9 eV, with 2 electrons between them for every 22 atoms.", "The crystal comes out as a metal with its U, which suits insulators: a U favours moments, and an order of charges or orbitals that would open a gap can be missed."]}, "run_times": {"this_property": ["r²SCAN+U single point with band energies, 6 runs (22 atoms, 384 k-points, spin-polarised): from 2.0 min (bands at 170 k-points) to 4.0 min (bands at 625 k-points) on 16 vCPUs (AMD EPYC), summing to 19 min.", "BoltzTraP2, band interpolation and Boltzmann transport, 3 runs (22 atoms, 4 bands): from 3 s (170 irreducible k-points) to 9 s (1,250 irreducible k-points) on 4 vCPUs (AMD EPYC), summing to 15 s.", "Together these used 5.0 vCPU-hours."]}}